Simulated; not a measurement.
{"formula": "ZnSnP14", "space_group": "Pnma", "property": "point defect", "of": {"defect": "interstitial H"}, "method": {"name": "HSE06 supercell at one k-point, with the atoms held where r²SCAN left them after a search in PBEsol, and corrected for its size", "program": "VASP 6.6.1, with our DFT code for the band gap and the permittivities, and pydefect 0.10.1 for the correction", "known_error": "This sort of defect wasn't checked systematically, but donors' levels deeper than 0.1 eV were 0.3 eV from measured ones on average, and anion vacancies' 0.5 eV."}, "notes": ["Charges from +1 to −1 were calculated, in a supercell of 64 atoms whose images lie 9.8 Å apart. There, at one mean-value k-point, away from Γ, VASP relaxed twelve defect structures with PBEsol, and then, with r²SCAN, the best at each charge that the defect held. A relaxation stops, often at its first step in the second functional, once it is predicted to gain under 4 meV more in the first or 8 meV in the second, and that gain is counted. One that runs out of steps may have up to 50 meV left. The size correction (after Kumagai and Oba) uses a static permittivity of 9 to 29 by axis.", "VASP then ran HSE06 on three of the defect's structures and on the perfect cell, with the atoms held. Those are the states that were stable in r²SCAN or might become so, and the hybrid hasn't tested any other charge. The valence-band top is the perfect cell's highest level, moved by r²SCAN's step from its k-point to the true top, and the gap of 1.9 eV is HSE06's by our DFT code. These values leave out spin–orbit coupling, which hardly changes the ground state's gap.", "Only its likeliest places were calculated, so a lower one may have been missed. Only the nearest neighbours are listed, so longer bonds may be left out.", "The remaining notes are on the crystal's structure and ground state.", "The gap in r²SCAN is typically 20 to 30% too narrow, by our tests."], "values": {"host_band_gap_eV": 1.89, "stable_charges": [1, -1], "transition_levels": [{"charges": "+1/-1", "above_valence_band_eV": 1.42, "below_conduction_band_eV": 0.47}]}, "structure": {"cell": {"a": 12.928, "b": 9.809, "c": 10.717}, "sites": [["Zn", "4c", 0.1728, 0.25, -0.0061], ["Sn", "4c", 0.3252, 0.25, 0.5936], ["P", "4c", 0.0262, 0.25, 0.8453], ["P", "4c", 0.0951, 0.25, 0.3946], ["P", "4c", 0.3168, 0.25, 0.8468], ["P", "4c", 0.4516, 0.25, 0.2228], ["P", "8d", 0.0239, 0.5776, 0.8521], ["P", "8d", 0.0573, 0.0825, 0.7135], ["P", "8d", 0.0874, 0.5773, 0.4101], ["P", "8d", 0.1434, 0.0523, 0.1242], ["P", "8d", 0.1869, 0.0785, 0.3204]], "relaxed_in": "r²SCAN", "starting_structure": "a calculated one from the Materials Project"}, "ground_state": {"method": "r²SCAN", "program": "our DFT code", "energy_above_hull_meV_per_atom": 0, "magnetic_order": "none"}, "notes_on_the_results": {"notes": ["As the Fermi level rises through the gap, the defect's charge goes from +1 to −1. (+1/−1) lies 1.42 eV above the valence-band top and 0.47 eV below the conduction-band bottom. It takes more than one electron at once (negative U), and there the charge 0 lies 0.30 eV higher.", "Counting from the valence-band top, the study from r²SCAN's energies, in the same gap, has (+1/−1) at 1.40 eV.", "At a charge of +1, it has 1 P at 1.43 Å. At a charge of −1, it has 1 P at 1.50 Å."]}, "run_times": {"this_property": ["Our DFT code, r²SCAN single point (64 atoms, 8 k-points): 13 s on 16 vCPUs (AMD EPYC).", "Our DFT code, HSE06 single point with band energies (64 atoms, 4 k-points, bands at 1 k-point): 4.7 min on 32 vCPUs (AMD EPYC).", "Our DFT code, r²SCAN single point with band energies (64 atoms, 3×3×3 k-mesh, bands at 4 k-points): 23 s on 16 vCPUs (AMD EPYC).", "Our DFT code, r²SCAN DFPT Γ-point phonons, permittivity and Born charges with their ground state (64 atoms, 24 k-points, further k-points of its own for the field's response): 15 min on 16 vCPUs (AMD EPYC).", "Our DFT code, r²SCAN DFPT Γ-point phonons with their ground state (64 atoms, 72 k-points): 50 min on 16 vCPUs (AMD EPYC).", "pydefect, finite-size charge corrections, 14 runs: 2 to 3 s each on 4 vCPUs (AMD EPYC), summing to 39 s.", "Its runs, timed or not, include those on the perfect crystal, and the semilocal search for the defect's structures."]}}